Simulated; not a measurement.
{"formula": "Ca2Pb", "space_group": "Pnma", "property": "relaxed structure and formation energy", "method": {"name": "r²SCAN", "program": "our DFT code", "known_error": "On alloys and other crystals with few anions or none in our tests, it missed measured formation enthalpies by 0.05 eV per atom and volumes by 1.5% on average. Its competing phases and elements may have used one too. Put on one zero, their energies agreed within 0.13 meV per atom in nine of ten, but about one magnetic run in fifty ended in another state."}, "notes": ["A learned potential took the relaxation's first steps, and DFT finished it. No distortion of lower symmetry was looked for, except any that an order of spins or orbitals brings, so the crystal may be unstable against one.", "The values with spin–orbit coupling rest on a further run, with no atom moved. All the others leave it out. In our tests on six compounds, our DFT code and VASP differed by 0.01 eV per atom on average in the coupling's effect on the formation energy.", "The hull is built from a list of measured and predicted phases of these elements, in the same method. Most of those were relaxed by a learned potential and then loosely by DFT, which in a few left the potential's cell as it was.", "Without spin–orbit coupling, which lowers free atoms of Tl, Pb, Bi and Po, the cohesive energy is too high.", "A label such as Ca1 counts that element's sites, in the structure's order.", "The formation energy is relative to fcc Ca and fcc Pb.", "Its two gaps alone don't show whether spin–orbit coupling has inverted the bands.", "Without spin–orbit coupling, the gap in r²SCAN of a compound of Pb, Bi or Po can be far wider than the real one, as it is in PbTe and Bi₂Te₃.", "With spin–orbit coupling a gap in r²SCAN is usually too narrow, unless the bands are inverted, so it needn't be nearer the real one than the gap without."], "caution": "Some of these results are doubtful; see the notes after them.", "structure": {"cell": {"a": 7.991, "b": 5.111, "c": 9.581}, "sites": [["Ca", "4c", 0.021, 0.25, 0.184], ["Ca", "4c", 0.1575, 0.25, 0.5717], ["Pb", "4c", 0.2507, 0.25, 0.8928]], "relaxed_in": "r²SCAN", "before_relaxation": {"source": "a calculated one from the Materials Project", "space_group": "Pnma", "cell": {"a": 7.99, "b": 5.128, "c": 9.574}, "sites": [["Ca", "4c", 0.021, 0.25, 0.1851], ["Ca", "4c", 0.1582, 0.25, 0.5718], ["Pb", "4c", 0.2509, 0.25, 0.8937]]}}, "values": {"formation_energy_eV_per_atom": -0.717, "energy_above_hull_meV_per_atom": 0, "cohesive_energy_eV_per_atom": 3.05, "band_gap_eV": 0.31, "gap_is_direct": true, "least_direct_gap_eV": 0.31, "density_g_per_cm3": 4.88, "volume_Å3_per_atom": 32.61, "magnetic_order": "none", "formation_energy_with_spin_orbit_eV_per_atom": -0.733, "band_gap_with_spin_orbit_eV": 0.19, "least_direct_gap_with_spin_orbit_eV": 0.19, "dimensions_of_bonding": 3, "is_polar": false, "nearest_neighbours_Å": {"Ca–Pb": 3.16}, "neighbours": {"Ca1": "5 Pb (1 at 3.34, 2 at 3.43 and 2 at 3.72 Å) and 8 Ca at 3.75 to 4.19 Å", "Ca2": "4 Pb (3 at 3.16 and 1 at 3.27 Å) and 8 Ca at 3.75 to 3.87 Å", "Pb": "9 Ca at 3.16 to 3.72 Å"}, "lowest_mixture_of_other_formulas": [{"formula": "Ca5Pb3", "space_group": "P6_3mc", "share_of_atoms": 0.533, "formation_energy_eV_per_atom": -0.686, "structure_is_from": "the Materials Project"}, {"formula": "Ca5Pb2", "space_group": "Cccm", "share_of_atoms": 0.467, "formation_energy_eV_per_atom": -0.564, "structure_is_from": "Alexandria"}], "energy_above_that_mixture_meV_per_atom": -88}, "measured": ["The measured melting point is 1478 K (quoted by Baisanov et al., Acta Metallurgica Slovaca, 2024).", "Measured: band gap 0.46 eV (PbCl2 type).", "Measured: band gap 0.46 eV (temperature dependence of resistivity).", "Measured: formation enthalpy -215.48 kJ/mol (298 K).", "Measured: formation enthalpy -51.5 kcal/mol (298 K).", "Measured: formation enthalpy -212 kJ/mol (298 K)."], "notes_on_the_results": {"notes": ["With a gap as narrow as this crystal's, r²SCAN can put the wrong valley lowest, as it does in Ge.", "Another structure of this formula, one from the Materials Project in space group Fm-3m, lies 16 meV per atom above the crystal.", "The relaxed crystal is itself among the listed phases, one from the Materials Project, and the Materials Project or the COD lists a sample in its space group.", "No moments survive from a start with parallel spins.", "The band gap is direct, at Γ."]}, "run_times": {"relaxation_and_ground_state": ["Our DFT code, r²SCAN single point, 5 runs (12 atoms): from 9 s (36 k-points, light settings) to 24 s (24 k-points, spin-polarised) on 4 vCPUs (AMD EPYC), summing to 81 s.", "Our DFT code, r²SCAN relaxation (12 atoms, 54 k-points, 4 steps): 8 s on 16 vCPUs (AMD EPYC).", "Our DFT code, r²SCAN single point with band energies (12 atoms, 60 k-points, bands at 87 k-points): 14 s on 16 vCPUs (AMD EPYC).", "Our DFT code, r²SCAN single point with band energies (12 atoms, 60 k-points, bands at 8 k-points): 16 s on 4 vCPUs (AMD EPYC).", "Our DFT code, r²SCAN+SOC single point with band energies, 2 runs (12 atoms, 36 k-points): 20 s (bands at 13 k-points) and 74 s (with a search for the band edges over many further k-points) on 16 vCPUs.", "Together these used 37 vCPU-minutes."]}}